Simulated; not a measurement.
{"formula": "CsHo2Ag3Te5", "space_group": "Cmcm", "property": "orbital make-up of the electronic states", "method": {"name": "r²SCAN+rVV10, with Löwdin's projections of the states", "program": "our DFT code", "known_error": "In our tests on 61 crystals, our DFT code and VASP agreed within 0.05 eV on a centre and 1 point on a share nine times in ten, but another choice of orbitals often changes a share by 10 to 60% of itself, and typically moves a centre by 0.1 eV, or by 0.3 for an early metal's d and 0.7 for a metal's p."}, "notes": ["Our DFT code projects the states on free atoms' orbitals, made orthogonal by Löwdin's method, and our own script averages over energy, so counts and shares are approximate.", "A shell's centre is the mean energy of the middle 80% of its filled states, over all its element's atoms, and its marks are the means around their 10% and 90% points. Its count includes its share of the bonds, so a formally empty shell has one too.", "Energies are from the valence-band top, and states are counted down to −12 eV, or −17 for Cs 5p, Ho 5d, Te 5s and Te 5p. A shell may have gaps between its marks, so its centre is a mean and needn't be a level. Weight in a distant band can pull a mark far out, and the centre too.", "The shares of the highest filled and the lowest empty state are means over any states that are degenerate with them. Those within 0.3 eV can differ, since a flatter band nearby can outweigh that state.", "The rest of the states lies in shells that aren't named, such as most elements' outer s, or in no orbital, as between the atoms. Most metals' empty p shells aren't projected on, so their neighbours' counts and shares take in part of that weight.", "The empty d shell of Cs isn't projected on, so the other atoms' shares take in part of that weight.", "The d shell of Ho is wide enough to take in part of the neighbours' states, so its weight in the filled states can be too high.", "These states are calculated without spin–orbit coupling, which would split Cs 5p and Te 5p.", "The remaining notes are on the crystal's structure and ground state.", "Ho is calculated as trivalent, with its 4f electrons held in the core, so their moment and levels are left out. Its PAW file is pslibrary's, regenerated with an added f projector that was set by agreement with VASP.", "r²SCAN+rVV10 puts Cu's and Ag's filled d levels too high, so such a compound's gap is typically 0.6 to 1.1 eV too narrow, and can close.", "With spin–orbit coupling a gap in r²SCAN+rVV10 is usually too narrow, so it needn't be nearer the real one than the gap without.", "The ground state's values with spin–orbit coupling are our DFT code's without it, plus the changes that VASP finds in r²SCAN, since our DFT code can't add it with our PAW files that hold 4f electrons in the core."], "caution": "The crystal's structure or ground state is in some doubt; see the notes after the results.", "values": {"filled_shells": {"Cs 5p": {"electrons_per_atom": 6.0, "centre_eV": -8.82, "lower_mark_eV": -9.0, "upper_mark_eV": -8.6}, "Ag 4d": {"electrons_per_atom": 9.9, "centre_eV": -4.38, "lower_mark_eV": -5.1, "upper_mark_eV": -2.7}, "Ho 5d": {"electrons_per_atom": 1.9, "centre_eV": null, "lower_mark_eV": null, "upper_mark_eV": -1.3}, "Te 5s": {"electrons_per_atom": 1.7, "centre_eV": -11.22, "lower_mark_eV": -11.6, "upper_mark_eV": -8.8}, "Te 5p": {"electrons_per_atom": 4.8, "centre_eV": -2.6, "lower_mark_eV": -4.9, "upper_mark_eV": -1.0}}, "shares_within_0.3_eV_of_the_valence_band_top_percent": {"Te 5p": 81, "Ag 4d": 13, "Ho 5d": 4, "the rest": 2}, "shares_within_0.3_eV_of_the_conduction_band_bottom_percent": {"Ho 5d": 67, "Te 5p": 9, "Te 5s": 2, "Ag 4d": 2, "the rest": 20}, "shares_of_the_highest_filled_state_percent": {"Te 5p": 85, "Ag 4d": 13, "Ho 5d": 1, "the rest": 2}, "shares_of_the_lowest_empty_state_percent": {"Ho 5d": 63, "Te 5p": 8, "Te 5s": 3, "Ag 4d": 2, "the rest": 23}}, "structure": {"cell": {"a": 4.509, "b": 16.222, "c": 18.434}, "sites": [["Cs", "4c", 0, 0.0563, 0.25], ["Ag", "4c", 0, 0.3405, 0.25], ["Ag", "8f", 0, 0.4186, 0.5345], ["Ho", "8f", 0, 0.193, 0.5945], ["Te", "4c", 0, 0.7429, 0.25], ["Te", "8f", 0, 0.177, 0.0711], ["Te", "8f", 0, 0.4345, 0.119]], "relaxed_in": "r²SCAN+rVV10", "starting_structure": "a measured one from the Crystallography Open Database"}, "ground_state": {"method": "r²SCAN+rVV10", "program": "our DFT code", "energy_above_hull_meV_per_atom": 0, "magnetic_order_without_4f_moments": "none"}, "notes_on_the_results": {"notes": ["Part of Ho 5d lies far down, among the s bands, which pull its lower mark down to −9.5 eV, and can pull its centre too, which comes out at −3.16 eV, so neither is given as a value.", "The highest energy at which Cs 5p holds most of the states is −8.68 eV, and the next band begins 3.20 eV above that.", "The remaining notes are on the crystal's structure and ground state.", "The ground state's band edges weren't searched for again with spin–orbit coupling, so its gap with that may be too wide."]}, "run_times": {"this_property": ["Our DFT code, r²SCAN+rVV10 single point with density of states (22 atoms, 108 k-points, 507-point k-mesh for the density of states): 2.1 min on 16 vCPUs (AMD EPYC)."]}}